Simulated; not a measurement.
{"formula": "RbKEu2Bi2", "space_group": "P4mm", "property": "effective masses", "method": {"name": "r²SCAN+rVV10 without spin–orbit coupling or phonons, as the bare bands' conductivity masses, averaged over each edge's carriers at 300 K", "program": "The DFT code and BoltzTraP2 26.3.1", "known_error": "We have no test on magnets or on bands as narrow as its holes', whose masses depend strongly on the functional, and whose real carriers often hop as small polarons."}, "notes": ["A carrier's mass is the harmonic mean over directions.", "The distance to the next band is the least at one k-point, among the states within 0.1 eV of the edge.", "A density-of-states mass is that of one band with both spins which would hold as many carriers.", "The moments are held in their order, which a real crystal may have lost at 300 K. Another order, even of nearly the same energy, can halve or double a heavy mass.", "Values are capped at 50 mₑ. A heavier mass is only rough, and the interpolation's noise can make it far too light.", "r²SCAN+rVV10 puts europium's filled 4f states too high, so the holes here may be theirs where a real crystal's aren't.", "Coordinates of k are in the reciprocal axes of the conventional cell.", "The remaining notes are on the crystal's structure and ground state.", "r²SCAN can make the volume of a compound of divalent Eu 5% too small.", "r²SCAN puts europium's filled 4f states too high, so the real gap may be much wider than r²SCAN's.", "With spin–orbit coupling a gap in r²SCAN+rVV10 is usually too narrow, so it needn't be nearer the real one than the gap without.", "r²SCAN+rVV10 can choose the wrong magnetic order, or give one to a crystal that really has none."], "caution": "Some of these results are doubtful; see the notes after them.", "values": {"electron_mass_mₑ": 0.75, "electron_masses_by_direction_mₑ": {"in the ab plane": 0.73, "along c": 0.8}, "electron_density_of_states_mass_mₑ": 0.46, "effective_density_of_conduction_states_at_300_K_per_cm3": 7.9e+18, "conduction_bottom_at": "M", "distance_to_the_next_conduction_band_of_its_spin_eV": 0.14, "distance_to_the_conduction_bottom_of_the_other_spin_eV": 0.06, "hole_mass_mₑ": "over 50", "hole_masses_by_direction_mₑ": {"in the ab plane": 36, "along c": "over 50"}, "hole_density_of_states_mass_mₑ": 40, "effective_density_of_valence_states_at_300_K_per_cm3": 6.4e+21, "valence_top_at": "near k = (0.29, 0.29, 0)", "distance_to_the_next_valence_band_of_its_spin_eV": 0.0, "distance_to_the_valence_top_of_the_other_spin_eV": 0.91}, "structure": {"cell": {"a": 5.51, "c": 8.652}, "sites": [["Rb", "1a", 0, 0, 0], ["K", "1b", 0.5, 0.5, 0.2622], ["Eu", "2c", 0.5, 0, 0.632], ["Bi", "1a", 0, 0, 0.4209], ["Bi", "1b", 0.5, 0.5, 0.8456]], "relaxed_in": "r²SCAN+rVV10", "starting_structure": "a calculated one from the Open Quantum Materials Database"}, "ground_state": {"method": "r²SCAN+rVV10", "program": "dft", "energy_above_hull_meV_per_atom": 42, "magnetic_order": "ferromagnetic", "kind_of_order_is_decided_in_this_method": false}, "notes_on_the_results": {"notes": ["Spin–orbit coupling, which is left out, takes much of r²SCAN+rVV10's gap, so the real masses may be far from these, and even several times lighter.", "Holes, whose edge lies at a point near k = (0.29, 0.29, 0): 35.7 mₑ in the ab plane and 360 along c, with a harmonic mean of 51. Their density-of-states mass, that of one band with both spins which would hold as many carriers as all their valleys do, is 40.0 mₑ. At the edge's own wavevector, the next band of its spin lies 0.02 eV lower. Among the states within 0.1 eV of the edge, that vertical distance falls to zero. The other spin's edge lies about 0.91 eV lower.", "HSE06 puts the conduction bottom at Γ, so the electrons' masses may differ from these.", "HSE06 puts the valence top at M, so the holes' masses may differ from these.", "The gap of these bands, 0.20 eV, is well under HSE06's, 1.19, so their edges may be other states than the real ones, or have other shapes.", "The remaining notes are on the crystal's structure and ground state.", "The magnetic order is undecided, since the lowest states are too close to rank with confidence.", "The gap depends on the order: in r²SCAN+rVV10 and on the same k-points, another state, with opposed spins and no net moment, has a gap that is 0.10 eV wider."]}, "run_times": {"this_property": ["r²SCAN+rVV10 single point with band energies, 6 runs (6 atoms, 256 k-points, spin-polarised): from 14 s (bands at 30 k-points) to 46 s (bands at 320 k-points) on 16 vCPUs (AMD EPYC), summing to 2.5 min.", "r²SCAN+rVV10 single point with band energies (6 atoms, 256 k-points, bands at 1 k-point, spin-polarised): 27 s on 4 vCPUs (AMD EPYC).", "BoltzTraP2, band interpolation and Boltzmann transport (6 atoms, 17 bands, 235 irreducible k-points): 13 s on 4 vCPUs (AMD EPYC).", "Together these used 43 vCPU-minutes."]}}